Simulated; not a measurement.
{"formula": "BaFe2Nb4O14", "space_group": "P-1", "property": "magnetic ordering temperature, exchange couplings and magnons", "method": {"name": "r²SCAN+U (U = 2.5 eV on Fe) fit to collinear orders' energies, with a classical Monte Carlo", "program": "The DFT code and UppASD 6.0.2", "known_error": "On oxides and fluorides with a U it was mostly too low, and came within a quarter of the measured ordering temperature for 7 of 9 in our first test but only 1 of 11 in a second, where it gave 0.1 to 2 times the measured one, and it was far too high for a ferromagnetic iodide."}, "notes": ["These values belong to the calculated collinear order, which may well not be the real one, and another order would have others.", "The couplings are from the energies of collinear orders, with the relaxed crystal held. 24 runs were made, in cells of up to 42 atoms. The k-meshes have 16 to 36 points.", "The model leaves out anisotropy, which can hold a collinear order against a small gain.", "The Curie–Weiss temperature is much rougher than an ordering temperature, and can have the wrong sign where couplings compete.", "A coupling's neighbours are the number of such pairs that an atom of its first site has, on average.", "With the same couplings, quantum spins S would have mean-field and Curie–Weiss temperatures (S + 1)/S times as large as these classical ones.", "With a U the couplings and magnons may still be too strong. Classical spins order too low, which can hide that in the temperature.", "The remaining notes are on the crystal's structure and ground state.", "In our tests on oxides, the gap in r²SCAN with a U missed measured ones by 0.5 eV on average, and was about as often too wide as too narrow.", "r²SCAN+U can choose the wrong magnetic order, or give one to a crystal that really has none."], "caution": "Some of these results are doubtful; see the notes after them.", "structure": {"cell": {"a": 6.525, "b": 6.722, "c": 8.925, "alpha": 109.93, "beta": 99.2, "gamma": 98.13}, "sites": [["Ba", "1a", 0, 0, 0], ["Fe", "2i", 0.299, 0.6296, 0.7832], ["Nb", "2i", 0.2975, 0.5001, 0.3573], ["Nb", "2i", 0.4664, 0.1621, 0.7992], ["O", "2i", 0.0135, 0.426, 0.2684], ["O", "2i", 0.281, 0.9028, 0.7413], ["O", "2i", 0.3089, 0.367, 0.8428], ["O", "2i", 0.3316, 0.4614, 0.5575], ["O", "2i", 0.3266, 0.7986, 0.0197], ["O", "2i", 0.3701, 0.2891, 0.1903], ["O", "2i", 0.3814, 0.786, 0.3554]], "relaxed_in": "r²SCAN+U (U = 2.5 eV on Fe)", "starting_structure": "a calculated one from the Materials Project"}, "values": {"neel_temperature_K": null, "mean_field_temperature_K": null, "curie_weiss_temperature_K": -19, "model_keeps_the_order": false, "magnon_bandwidth_meV": null, "mean_spins_with_what_they_induce_μB": {"Fe": 5.0}, "chief_couplings": [{"pair": "Fe–Fe", "distance_Å": 5.15, "neighbours": 1, "spins": "opposed", "J_meV": -0.86}, {"pair": "Fe–Fe", "distance_Å": 5.25, "neighbours": 1, "spins": "opposed", "J_meV": -0.8}, {"pair": "Fe–Fe", "distance_Å": 5.44, "neighbours": 1, "spins": "parallel", "J_meV": -0.51}, {"pair": "Fe–Fe", "distance_Å": 5.92, "neighbours": 1, "spins": "opposed", "J_meV": -0.54}, {"pair": "Fe–Fe", "distance_Å": 6.38, "neighbours": 1, "spins": "parallel", "J_meV": -0.04}, {"pair": "Fe–Fe", "distance_Å": 6.53, "neighbours": 2, "spins": "opposed", "J_meV": -0.82}, {"pair": "Fe–Fe", "distance_Å": 6.72, "neighbours": 2, "spins": "parallel", "J_meV": -0.22}, {"pair": "Fe–Fe", "distance_Å": 7.22, "neighbours": 1, "spins": "parallel", "J_meV": -0.04}, {"pair": "Fe–Fe", "distance_Å": 8.22, "neighbours": 1, "spins": "parallel", "J_meV": -0.01}, {"pair": "Fe–Fe", "distance_Å": 8.66, "neighbours": 1, "spins": "opposed", "J_meV": -0.05}, {"pair": "Fe–Fe", "distance_Å": 8.68, "neighbours": 2, "spins": "opposed", "J_meV": -0.01}, {"pair": "Fe–Fe", "distance_Å": 8.92, "neighbours": 2, "spins": "parallel", "J_meV": -0.01}, {"pair": "Fe–Fe", "distance_Å": 9.16, "neighbours": 2, "spins": "parallel", "J_meV": 0.0}]}, "ground_state": {"method": "r²SCAN+U", "program": "dft", "energy_above_hull_meV_per_atom": 147, "magnetic_order": "antiferromagnetic"}, "notes_on_the_results": {"notes": ["They are fitted to E = −Σ J e·e over pairs of unit vectors, so a positive J favours parallel spins. There are 13 couplings, out to 9.2 Å, which take in those of longer bonds. The fit has no separate term for one bond within that reach, at 9.05 Å, so its coupling is either missing or taken in by others. The fit misses the energies by 0.00 meV per spin, where those energies span 3.9 meV per spin.", "All of one atom's couplings add up to: Fe +2.83 meV. In such a sum each counts as positive where it favours this order. In the model, parallel spins lie 3.9 meV per spin above this order, with the structure held.", "Cooled in UppASD, the model ends in a spiral or canted state, 0.04 meV per spin below this order. That gain is 2.9% of the cooled state's energy. In that state the Fe–Fe pairs at 5.44 Å that are parallel in this order have a mean cosine of −0.07, and the Fe–Fe pairs at 5.92 Å that are opposed in this order have a mean cosine of −0.28.", "In a classical Monte Carlo (UppASD) the cooled state orders at 4.2 K, against 11 K in mean field. Since that state isn't the collinear order that was calculated, neither of its temperatures is given as a value."]}, "run_times": {"this_property": ["r²SCAN+U single point, 24 runs (spin-polarised): from 12 s (21 atoms, 36 k-points) to 33 s (42 atoms, 18 k-points) on 16 vCPUs (AMD EPYC), summing to 9.5 min.", "UppASD, classical Heisenberg Monte Carlo temperature scan with the model's ground state (4 spins and 36 couplings per cell, supercells of some thousands of spins): 49 s on 16 vCPUs (AMD EPYC).", "Together these used 2.8 vCPU-hours."]}}